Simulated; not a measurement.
{"material": "amorphous SiO₂/largely crystalline HfO₂ with an oxide layer of 75% Sm and 25% Al", "family": "dipole layers between amorphous silica and largely crystalline hafnia", "design": {"dopant": "Sm", "codopant": "Al", "share": 25}, "added_cations_1e14_per_cm2": {"Al": 1.81, "Sm": 5.44}, "method": "Learned potentials made this structure. NEP89 quenched the two films, and PET-MAD relaxed them, and then, with every mass set to 25 u, melted the middle of the stack at 5000 K, held it at 3200 K for 4.5 ps, cooled it to 1400 K in 9 ps and then to 100 K, and relaxed it. r²SCAN in our DFT code at 500 eV (PAW, Γ point, dipole correction) then relaxed it for up to 12 steps, towards 0.12 eV/Å. Atoms tagged 0 stayed where the potentials put them, and those tagged 2 moved as one body. The undoped stacks' and crystalline oxides' values were calculated beforehand in our DFT code, with the same PAW files. A threshold shift is the vacuum step of a blank, which is the same stack with a layer of HfO₂, less this stack's. The learned potential is poor for open 4f shells, so it melted Y in place of Sm, and only the DFT relaxation tells the two apart. There Sm is trivalent, with its 4f electrons held in the core, so their levels are left out of the gap.", "check_against_measurements": "This method missed its check: for six elements, differences between mean shifts were 0.32 V off, where 0.25 was allowed and predicting no change gives 0.44. That supports a large change's direction, and not its size. The other quantities are unchecked. Measured with Al alone, in other stacks: +40 mV for each 10¹⁴/cm² (Suarez-Segovia et al., IEEE Electron Device Letters), and +0.12 V for 0.56 nm of its oxide (Zheng et al., IEEE Transactions on Electron Devices, 2022). No measured shift was compared for Sm.", "limits": "There is no silicon channel, gate metal or fixed charge, and the layer was put at the interface by hand. The potentials have no explicit long-range electrostatics. PET-MAD's energies favour large dipoles more than r²SCAN's do, so it probably exaggerates differences between layers. The slab's free faces can set its gap. The melt's height is fixed by an assumed volume for each oxide, which the added thickness mostly repeats.", "note": "This is one small glass. Its step scatters from glass to glass by 0.6 to 1.2 V, depending on the layer, so only the mean of many is a prediction. A state's shares are as our DFT code divides it among the atoms, and another division would give other shares.", "caution": "Some of these results are doubtful; see the notes after them.", "zero_of_the_shifts": "The blank only adds HfO₂ to HfO₂, which should shift nothing, yet its vacuum step lies 0.26 ± 0.05 V from that of the stack with no layer, for an unknown cause. So the zero of these shifts is unsure by about that much, and those from the blank were mostly more negative than the measured ones.", "threshold_shift_of_all_cells_V": {"mean": -0.41, "standard_error": 0.08, "cells": 128, "mean_from_the_stack_with_no_layer": -0.145}, "r2SCAN": {"vacuum_step_hafnia_less_silica_eV": -0.137, "slab_gap_eV": 3.601, "highest_filled_state_shares": {"O": 0.95, "Si": 0.02, "Hf": 0.01, "Sm": 0.02, "Al": 0.0}, "lowest_empty_state_shares": {"O": 0.61, "Si": 0.37, "Hf": 0.0, "Sm": 0.02, "Al": 0.0}, "threshold_shift_V": -1.503, "largest_force_left_eV_per_angstrom": 1.972, "dopants": {"Al": {"effective_coordination_number": 4.91, "oxygen_bond_angstrom": 1.838, "share_of_its_oxygens_on_Si": 0.2, "share_of_its_oxygens_on_Hf": 0.6}, "Sm": {"effective_coordination_number": 4.89, "oxygen_bond_angstrom": 2.303, "share_of_its_oxygens_on_Si": 0.43, "share_of_its_oxygens_on_Hf": 0.48}}, "Si_O_Si_bridges": 42, "oxygens_on_one_Si": 11, "O_O_bonds": 0}, "HSE06_on_that_structure": {"vacuum_step_hafnia_less_silica_eV": -0.191, "slab_gap_eV": 4.632}, "structure_from_the_learned_potentials": {"cell_angstrom": [10.5, 10.5, 29.0], "elements": "O O Si O Si O Si O O O O Si O Si O O Si O O O O O O Si O O O O Si O O O Si Si Si O O Si O O Si O Si O O Si Si O O Si O Si Si O Si Si O O O O O O O O O O O Si O O Si Si O O Hf Hf O O O Hf Hf O O O O Hf Hf O Hf O Hf Hf O O O O O O O Hf Hf O O O O O O O O O Hf Hf O O O Hf Hf O O Hf O Hf O O O O Hf O Hf Hf O Hf Hf O O O O O Hf O Hf O O O O Sm O Al O O Sm O O O O Sm O Sm O O O Sm Sm Al", "tags": "00001100111011010101000000110000100001011011001110101111010001100100101011122122111212212221211121221111211112211212122221222111222112221212122111111111111111111111", "positions_angstrom": [[2.664, 7.051, 7.381], [5.564, 3.476, 7.853], [6.219, 0.589, 6.883], [2.446, 10.055, 8.793], [5.354, 3.943, 11.654], [7.974, 9.692, 14.147], [6.163, 3.412, 6.352], [1.375, 8.033, 5.348], [9.991, 0.032, 12.536], [6.718, 6.716, 9.99], [0.098, 8.012, 11.902], [8.824, 4.387, 7.17], [5.117, 5.537, 11.715], [8.21, 2.667, 11.782], [7.292, 1.156, 7.995], [0.612, 5.503, 11.116], [5.41, 6.345, 5.859], [4.116, 7.054, 9.75], [6.736, 7.254, 5.549], [0.228, 9.938, 10.122], [0.376, 8.959, 7.6], [8.032, 5.595, 7.85], [9.531, 3.603, 8.41], [0.558, 3.048, 8.432], [3.46, 4.846, 8.431], [6.916, 9.828, 6.148], [6.956, 3.673, 11.694], [7.963, 1.652, 13.013], [0.179, 8.973, 6.002], [4.008, 6.889, 5.165], [3.392, 2.081, 8.453], [5.607, 4.732, 5.535], [0.626, 3.893, 11.378], [7.649, 8.38, 6.34], [3.836, 6.4, 8.308], [9.908, 4.815, 6.03], [5.872, 1.86, 5.886], [0.54, 9.612, 11.72], [5.21, 6.528, 7.457], [1.311, 7.653, 9.647], [8.636, 6.269, 16.136], [7.77, 8.082, 7.95], [5.338, 6.901, 10.849], [9.293, 6.886, 9.81], [9.162, 8.438, 5.702], [3.307, 0.58, 7.83], [7.939, 6.807, 8.938], [5.188, 6.978, 16.311], [9.621, 3.424, 11.811], [0.934, 4.253, 5.924], [1.632, 3.577, 12.586], [4.21, 3.451, 8.716], [6.994, 1.117, 9.58], [7.805, 7.48, 15.458], [1.106, 9.149, 9.011], [8.871, 0.426, 13.658], [0.987, 2.714, 5.302], [4.722, 3.376, 10.26], [1.383, 4.032, 7.454], [1.86, 5.415, 5.291], [4.829, 0.07, 7.579], [1.038, 3.117, 9.98], [5.783, 0.482, 10.3], [2.594, 0.757, 6.375], [7.766, 3.491, 6.371], [8.175, 1.795, 10.369], [0.278, 0.039, 5.495], [2.464, 6.873, 5.761], [5.261, 8.146, 11.84], [0.528, 1.597, 7.684], [0.185, 6.986, 10.637], [1.073, 1.298, 6.154], [9.123, 5.075, 15.204], [3.011, 4.853, 14.664], [8.968, 5.345, 19.537], [2.479, 8.725, 23.415], [1.009, 8.728, 22.021], [10.039, 10.491, 20.199], [8.98, 8.736, 21.814], [2.481, 1.723, 23.414], [8.659, 8.761, 19.68], [7.75, 3.419, 19.023], [0.746, 10.116, 16.555], [1.334, 10.476, 23.835], [4.976, 10.339, 13.792], [2.48, 5.221, 23.412], [10.397, 3.474, 22.299], [6.18, 0.011, 16.308], [7.734, 5.226, 23.399], [3.778, 6.974, 23.784], [5.143, 6.975, 22.309], [3.602, 1.611, 19.705], [3.777, 10.474, 23.79], [7.585, 6.972, 19.831], [10.103, 7.025, 20.09], [5.327, 3.608, 16.276], [8.98, 1.725, 21.817], [2.972, 4.354, 17.911], [1.012, 5.224, 22.016], [5.141, 10.475, 22.311], [3.586, 5.124, 19.728], [7.937, 5.864, 17.591], [4.862, 10.464, 20.248], [2.364, 6.692, 19.63], [3.726, 8.729, 21.829], [5.04, 8.909, 18.298], [2.371, 3.369, 20.062], [4.962, 3.397, 20.092], [10.077, 3.531, 20.157], [6.256, 8.726, 22.015], [5.144, 3.474, 22.308], [1.1, 3.382, 18.433], [2.368, 0.016, 20.088], [6.258, 1.723, 22.022], [7.515, 8.754, 17.898], [10.399, 6.975, 22.297], [3.611, 8.761, 19.742], [9.031, 6.978, 23.767], [6.587, 10.473, 23.833], [7.733, 8.726, 23.4], [8.984, 5.227, 21.814], [6.169, 7.174, 18.301], [1.333, 3.475, 23.835], [9.029, 10.478, 23.777], [3.73, 1.722, 21.828], [10.228, 1.717, 18.25], [0.985, 10.45, 18.574], [2.198, 8.8, 18.299], [7.735, 1.724, 23.405], [10.395, 10.478, 22.302], [3.778, 3.471, 23.784], [5.918, 3.395, 18.231], [8.876, 1.772, 19.71], [6.258, 5.226, 22.014], [6.588, 3.479, 23.83], [1.336, 6.972, 23.83], [4.879, 7.038, 20.126], [9.028, 3.477, 23.77], [0.983, 7.161, 18.184], [3.73, 5.221, 21.828], [3.958, 5.373, 16.39], [1.012, 1.726, 22.02], [6.589, 6.977, 23.828], [7.56, 0.305, 19.247], [0.895, 3.47, 16.368], [4.26, 10.033, 11.853], [5.202, 5.314, 18.33], [3.04, 3.433, 13.634], [2.09, 9.861, 12.044], [0.094, 5.218, 18.305], [5.14, 1.603, 15.117], [5.184, 1.516, 18.218], [2.262, 1.568, 18.018], [4.642, 3.182, 12.89], [10.105, 7.098, 16.404], [9.21, 9.268, 16.213], [9.625, 0.916, 14.981], [6.084, 8.757, 14.949], [10.09, 8.819, 18.315], [3.032, 1.98, 14.639], [2.183, 6.45, 16.664], [0.792, 5.319, 15.358], [1.145, 1.479, 15.668], [6.145, 10.354, 18.137]]}, "structure_after_r2SCAN": {"cell_angstrom": [10.5, 10.5, 29.0], "elements": "O O Si O Si O Si O O O O Si O Si O O Si O O O O O O Si O O O O Si O O O Si Si Si O O Si O O Si O Si O O Si Si O O Si O Si Si O Si Si O O O O O O O O O O O Si O O Si Si O O Hf Hf O O O Hf Hf O O O O Hf Hf O Hf O Hf Hf O O O O O O O Hf Hf O O O O O O O O O Hf Hf O O O Hf Hf O O Hf O Hf O O O O Hf O Hf Hf O Hf Hf O O O O O Hf O Hf O O O O Sm O Al O O Sm O O O O Sm O Sm O O O Sm Sm Al", "tags": "00001100111011010101000000110000100001011011001110101111010001100100101011122122111212212221211121221111211112211212122221222111222112221212122111111111111111111111", "positions_angstrom": [[2.664, 7.051, 7.381], [5.564, 3.476, 7.853], [6.219, 0.589, 6.883], [2.446, 10.055, 8.793], [5.46, 3.89, 11.561], [7.914, 9.435, 13.504], [6.163, 3.412, 6.352], [1.375, 8.033, 5.348], [10.142, 0.095, 12.618], [6.729, 6.721, 9.996], [0.055, 8.041, 11.881], [8.824, 4.387, 7.17], [5.142, 5.476, 11.676], [8.29, 2.706, 11.661], [7.292, 1.156, 7.995], [0.702, 5.537, 11.132], [5.41, 6.345, 5.859], [4.144, 7.056, 9.747], [6.736, 7.254, 5.549], [0.19, 9.959, 10.114], [0.376, 8.959, 7.6], [8.032, 5.595, 7.85], [9.531, 3.603, 8.41], [0.558, 3.048, 8.432], [3.46, 4.846, 8.431], [6.916, 9.828, 6.148], [7.076, 3.745, 11.53], [8.006, 1.58, 12.75], [0.179, 8.973, 6.002], [4.008, 6.889, 5.165], [3.392, 2.081, 8.453], [5.607, 4.732, 5.535], [0.694, 3.915, 11.352], [7.649, 8.38, 6.34], [3.836, 6.4, 8.308], [9.908, 4.815, 6.03], [5.872, 1.86, 5.886], [0.547, 9.619, 11.706], [5.21, 6.528, 7.457], [1.308, 7.682, 9.653], [9.099, 6.107, 15.777], [7.77, 8.082, 7.95], [5.35, 6.89, 10.87], [9.315, 6.853, 9.794], [9.162, 8.438, 5.702], [3.307, 0.58, 7.83], [7.943, 6.804, 8.943], [5.692, 6.466, 16.029], [9.697, 3.458, 11.768], [0.934, 4.253, 5.924], [1.702, 3.572, 12.561], [4.21, 3.451, 8.716], [7.108, 1.097, 9.581], [8.18, 7.381, 15.322], [1.096, 9.173, 9.02], [8.702, 0.264, 13.417], [0.987, 2.714, 5.302], [4.789, 3.378, 10.188], [1.383, 4.032, 7.454], [1.86, 5.415, 5.291], [4.829, 0.07, 7.579], [1.09, 3.141, 9.954], [5.94, 0.449, 10.336], [2.594, 0.757, 6.375], [7.766, 3.491, 6.371], [8.312, 1.88, 10.222], [0.278, 0.039, 5.495], [2.464, 6.873, 5.761], [5.332, 8.086, 11.931], [0.528, 1.597, 7.684], [0.191, 6.996, 10.638], [1.073, 1.298, 6.154], [9.425, 4.956, 14.719], [3.544, 4.473, 14.352], [9.46, 4.952, 19.162], [2.957, 8.34, 23.028], [1.486, 8.343, 21.635], [10.332, 10.146, 19.73], [9.457, 8.351, 21.427], [2.959, 1.338, 23.028], [9.278, 8.156, 19.439], [8.256, 3.331, 18.768], [0.866, 9.962, 16.073], [1.811, 10.091, 23.449], [4.82, 9.98, 13.991], [2.958, 4.836, 23.026], [10.875, 3.089, 21.912], [6.562, -0.589, 16.153], [8.212, 4.842, 23.012], [4.256, 6.589, 23.398], [5.621, 6.591, 21.922], [3.935, 1.222, 19.333], [4.255, 10.089, 23.403], [8.076, 6.462, 19.565], [10.653, 6.672, 19.743], [5.698, 3.079, 16.072], [9.458, 1.341, 21.43], [3.389, 4.038, 17.543], [1.49, 4.839, 21.629], [5.619, 10.09, 21.925], [4.073, 4.737, 19.344], [8.476, 5.701, 17.255], [5.418, 10.049, 19.765], [2.931, 6.41, 19.116], [4.203, 8.344, 21.442], [5.32, 8.4, 17.877], [2.828, 2.992, 19.643], [5.425, 2.935, 19.725], [10.595, 3.171, 19.768], [6.733, 8.342, 21.629], [5.622, 3.09, 21.922], [1.538, 3.064, 17.979], [2.771, -0.397, 19.656], [6.735, 1.339, 21.636], [7.786, 8.63, 18.179], [10.876, 6.591, 21.911], [3.94, 8.302, 19.305], [9.508, 6.594, 23.38], [7.065, 10.088, 23.447], [8.21, 8.342, 23.014], [9.461, 4.842, 21.427], [6.615, 6.754, 18.032], [1.811, 3.091, 23.449], [9.506, 10.093, 23.39], [4.207, 1.337, 21.442], [10.643, 1.45, 17.804], [1.339, 10.13, 18.07], [2.579, 8.532, 17.762], [8.213, 1.339, 23.018], [10.873, 10.093, 21.915], [4.255, 3.086, 23.398], [6.462, 2.839, 17.976], [9.32, 1.519, 19.298], [6.735, 4.842, 21.628], [7.066, 3.094, 23.443], [1.814, 6.588, 23.443], [5.371, 6.626, 19.768], [9.506, 3.092, 23.383], [1.458, 6.836, 17.641], [4.207, 4.836, 21.442], [4.473, 4.927, 16.062], [1.489, 1.342, 21.633], [7.067, 6.592, 23.442], [7.716, 0.807, 18.395], [1.274, 3.236, 15.933], [4.298, 10.158, 11.97], [5.752, 4.805, 18.032], [3.248, 3.068, 13.37], [2.093, 9.814, 11.96], [0.599, 4.902, 17.928], [4.744, 0.97, 15.641], [5.292, 1.096, 17.786], [2.688, 1.206, 17.571], [4.786, 2.86, 12.58], [10.603, 6.813, 15.97], [9.028, 9.312, 16.146], [9.224, 0.692, 14.832], [6.183, 8.265, 14.52], [10.489, 8.441, 17.889], [2.976, 1.568, 14.144], [2.703, 6.136, 16.208], [1.224, 5.115, 14.781], [0.88, 1.291, 14.993], [6.419, 9.96, 18.032]]}, "notes_on_the_results": {"known_limit": "Where our DFT code holds a lanthanide's 4f shell in the core, it uses pslibrary's PAW files with an added f projector. That projector was set by agreement with VASP, so a repeat in VASP isn't wholly independent. "}, "run_times": ["melt and quench of 2 cells with the learned potential PET-MAD, 64 runs (164 atoms): 2,030 to 4,439 s each on 4 vCPUs (AMD EPYC, Intel Xeon).", "r²SCAN relaxation in our DFT code, 128 runs (164 atoms): 111 to 1,265 s each on 16 vCPUs (AMD EPYC, Intel Xeon).", "HSE06 single point in our DFT code, 4 runs (164 atoms): 467 to 897 s each on 16 vCPUs (AMD EPYC, Intel Xeon)."]}